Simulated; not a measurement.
{"step": "CH2CHCHCH* → CH2CHCCH* + H*", "face": "Ir(100)", "about": "Part of a network of reactions for the thermal atomic layer deposition of Ir on itself. The slab was cut from the crystal at rev-vdW-DF2's lattice (a = 3.859 Å), and is 7.7 Å thick, with its lowest 60% of atoms held. In rev-vdW-DF2 its surface energy is 22% above that of the lowest face that was tried, (111). In rev-vdW-DF2's tests of this slab with Cl, CO and an adatom, a finer k-mesh than the energies' moved an energy of adsorption by up to 0.009 eV (0.5%), a wider cell (where the site was the same) by 0.02 eV (0.9%), and more held layers by 0.06 eV (3.3%), where the percentages are of those energies' mean size. This face is as it was cut. A real clean Ir(100) takes on a denser, nearly hexagonal top layer, which many adsorbates undo, and which wasn't calculated.", "method": "Plane-wave PAW DFT in our DFT code. rev-vdW-DF2 made the structures and vibrations, from starts that learned potentials proposed, and r²SCAN+rVV10, optB88-vdW and RPBE are single points on those structures. optB88-vdW is close kin to rev-vdW-DF2, so their agreement shows little, and RPBE has no dispersion, so it binds large fragments too weakly. A star marks what is adsorbed. Each fragment is alone in its cell on a clean face, where a film that grows is crowded and rough. Energies are electronic, with no zero-point energy unless they say so. The slab is Ir80, with its lowest 48 atoms held, in a cell of 1.19 nm² by 25 Å, with a dipole correction. Its k-mesh is 2×2 shifted for structures and 3×3 shifted for energies, which are extrapolated from a Gaussian smearing of 0.2 eV. Each energy had a search for lower electronic states. rev-vdW-DF2's also tested for a magnet, and the other methods have spin only where it found one. Wavenumbers are with the slab held still, so by the reduced mass the stretch of a bond to one of its atoms is too low, by up to about half where that atom is much the lighter. Reactants and products are each at their lowest found, and apart, from runs that aren't among those timed here. Atoms count as bonded within 1.22 times the sum of their covalent radii plus 0.1 Å, and hollows of different stacking aren't told apart.", "search": "The learned potential PET-MAD began 18 scans and 40 guesses with the bonds half made, and refined the lowest, which it also tried at 24 other places. Another learned potential climbed from 32 copies of the lowest tops. DFT tried 1 of the lowest paths, and a lower one may exist. Moves between sites and conformers are taken to be faster than the step. One calculator jumped between all these structures, which is the likely cause of any warning on its trajectory's energy.", "known_errors": ["Against 15 barriers of small molecules on Ru, Rh, Ir and NiAl, derived from measurements (three are those of functionals that match molecular beams, one of them RPBE), the mean absolute error was 0.41 eV (46% of the mean size) in rev-vdW-DF2, 0.50 (55%) in r²SCAN+rVV10, 0.35 (39%) in optB88-vdW and 0.16 (18%) in RPBE. On average rev-vdW-DF2 put the 7 from the gas 0.56 eV (77%) too low, the 5 splittings on the surface 0.29 eV (31%) too low and the 3 recombinations 0.28 eV (22%) too high. In rev-vdW-DF2, 29 differences between them of over 0.2 eV (0.87 on average) were 58% off, and 86% had the right sign. So rev-vdW-DF2 missed our pass mark (0.2 eV and 25%, with differences under 50% off and 85% right in sign). RPBE met it. Trends between faces are barely tested. No measured case had a halogen, a precursor or a large ligand, or was on Mo or a silicide.", "A random 162 steps were searched again on PET-MAD alone, about three times as hard and from another seed. In rev-vdW-DF2 its top was over 0.1 eV lower (about 14% of a typical barrier) in 24, and that much higher in 11. Only 10 of the lower ones were converged saddles that lead to the products, and those were at most 0.5 eV lower.", "As a test of the program alone, VASP made r²SCAN+rVV10 single points on the same structures for 1099 steps of smaller fragments without spin. Its barriers differed from our DFT code's by a mean 0.004 eV (0.6% of their mean size), and by at most 0.03."], "outcome": "The top is a saddle that was converged on DFT's forces, with a negative curvature along its mode. DFT relaxations from its two sides gave the structures before and after it. Those could stop at 0.05 eV/Å, so either may be a shelf and no true minimum.", "top_above_the_reactants_eV": {"rev-vdW-DF2": 0.36, "r²SCAN+rVV10": 0.33, "optB88-vdW": 0.46, "RPBE": 0.43, "range": "0.13 eV, 33% of their mean size (0.13 eV without RPBE)"}, "reaction_energy_eV": {"rev-vdW-DF2": -0.34, "r²SCAN+rVV10": -0.43, "optB88-vdW": -0.25, "RPBE": -0.26, "range": "0.18 eV, 56% of their mean size (0.18 eV without RPBE)", "signs": "agree"}, "rates": {"about": "By transition-state theory, at kT/h over the highest in free energy of the top and the two sides, with no tunnelling, diffusion or count of equivalent paths. Where two fragments meet, a constant is per site, and is to be multiplied by both coverages. The adsorbate's atoms vibrate harmonically on a rigid slab, with imaginary modes and those under 50 cm⁻¹ raised to that, which understates the entropy of what is loosely bound.", "°C": [200, 300, 400], "forward": {"rev-vdW-DF2_zero_point_change_to_the_top_eV": -0.16, "rev-vdW-DF2_prefactor_over_the_top_at_300_°C_per_s": "6.2e+12", "log10_rate_constant_per_s": {"rev-vdW-DF2": [10.6, 11.0, 11.3], "r²SCAN+rVV10": [10.9, 11.3, 11.6], "optB88-vdW": [9.5, 10.2, 10.6], "RPBE": [9.9, 10.4, 10.8], "range": [1.4, 1.1, 1.0], "range_without_RPBE": [1.4, 1.1, 1.0]}}, "backward": {"rev-vdW-DF2_zero_point_change_to_the_top_eV": 0.0, "rev-vdW-DF2_prefactor_over_the_top_at_300_°C_per_s": "6.3e+12", "log10_rate_constant_per_s": {"rev-vdW-DF2": [5.3, 6.6, 7.6], "r²SCAN+rVV10": [4.6, 6.1, 7.1], "optB88-vdW": [5.2, 6.5, 7.5], "RPBE": [5.4, 6.7, 7.7], "range": [0.8, 0.6, 0.6], "range_without_RPBE": [0.7, 0.5, 0.5]}}}, "in_rev-vdW-DF2": {"apart": {"CH2CHCHCH*": "C to 2 Ir; C to 1 Ir (×3)", "CH2CHCCH*": "C to 2 Ir (×2); C to 1 Ir (×2)", "H*": "H to 2 Ir"}, "along_the_path": {"before": {"eV_against_the_top_on_the_structures_mesh": -0.03, "parting_C3–H4_Å": 1.22, "bonded": "C to 2 Ir (×2); H to 1 Ir; C to 1 Ir (×2)"}, "top": {"eV_against_the_top_on_the_structures_mesh": 0.0, "parting_C3–H4_Å": 1.41, "bonded": "C to 2 Ir (×2); H to 1 Ir; C to 1 Ir (×2)"}, "after": {"eV_against_the_top_on_the_structures_mesh": -0.64, "parting_C3–H4_Å": 2.85, "bonded": "C to 2 Ir (×2); H to 2 Ir; C to 1 Ir (×2)"}}, "at_the_top": {"bonds_to_the_slab_Å": {"C1–Ir(s)": [2.1, 2.11], "C3–Ir(s)": [2.15, 2.15], "H4–Ir(s)": [1.69], "C5–Ir(s)": [2.14], "C7–Ir(s)": [2.2]}, "own_bonds_Å": {"C1–H2": 1.1, "C1–C3": 1.48, "C3–H4": 1.41, "C3–C5": 1.46, "C5–H6": 1.1, "C5–C7": 1.49, "C7–H8": 1.1, "C7–H9": 1.1}, "bader_charge_e": -0.38, "bader_charges_e": {"C1": -0.23, "H2": 0.07, "C3": -0.22, "H4": 0.03, "C5": -0.07, "H6": 0.07, "C7": -0.11, "H8": 0.04, "H9": 0.04}, "work_function_eV": {"clean": 5.81, "with_it": 5.1}, "d_band_centre_of_the_bonded_atoms_when_clean_eV": -2.02, "largest_move_of_a_slab_atom_Å": 0.16, "wavenumbers_cm-1": "550i 159 214 348 395 409 458 515 563 633 648 699 727 836 919 991 1036 1083 1104 1178 1321 1370 1830 2920 2969 3021 3035", "structure_Å": "C1 0.00 0.00 1.53; H2 0.02 -0.53 2.50; C3 0.02 1.48 1.53; H4 -1.23 2.08 1.77; C5 1.03 2.36 2.09; H6 1.79 1.90 2.74; C7 0.93 3.85 2.09; H8 1.70 4.31 2.73; H9 -0.07 4.23 2.35; Ir(s) -1.35 -0.71 0.09; Ir(s) 1.34 -0.72 0.07; Ir(s) -1.49 2.03 0.10; Ir(s) 1.47 2.00 0.03; Ir(s) 1.33 4.68 0.09"}}, "run_times": ["a search for a fragment's poses with the learned potential PET-MAD (89 atoms): 538 s on 16 vCPUs (Intel Xeon).", "a search for a step's saddles with the learned potential PET-MAD (89 atoms): 1,109 s on 16 vCPUs (AMD EPYC).", "rev-vdW-DF2 search for a saddle and its ends in our DFT code, with the learned potential PET-MAD choosing the steps (89 atoms): 387 s on 16 vCPUs (AMD EPYC).", "rev-vdW-DF2 relaxation of a slab in our DFT code (80 atoms): 58 s on 16 vCPUs (Intel Xeon).", "rev-vdW-DF2 single point on a slab in our DFT code, with a search for lower electronic states, 3 runs (80 to 89 atoms): 29 to 641 s each on 16 vCPUs (AMD EPYC, Intel Xeon).", "r²SCAN+rVV10 single point on a slab in our DFT code, with a search for lower electronic states, 2 runs (80 to 89 atoms): 193 to 707 s each on 16 vCPUs (AMD EPYC, Intel Xeon).", "optB88-vdW single point on a slab in our DFT code, with a search for lower electronic states, 2 runs (80 to 89 atoms): 49 to 80 s each on 16 vCPUs (AMD EPYC).", "RPBE single point on a slab in our DFT code, with a search for lower electronic states, 2 runs (80 to 89 atoms): 56 to 69 s each on 16 vCPUs (AMD EPYC, Intel Xeon).", "searches for saddles and their ends with a learned potential, and not DFT (89 atoms): 23 s on one shared H100.", "rev-vdW-DF2 force constants of an adsorbate by finite differences in our DFT code, 2 runs (89 atoms): 749 to 1,887 s each on 16 vCPUs (AMD EPYC, Intel Xeon)."]}